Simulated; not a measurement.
{"formula": "CsPbI3", "space_group": "Pnma", "property": "orbital make-up of the electronic states", "method": {"name": "r²SCAN+rVV10, with Löwdin's projections of the states", "program": "our DFT code", "known_error": "In our tests on 61 crystals, our DFT code and VASP agreed within 0.05 eV on a centre and 1 point on a share nine times in ten, but another choice of orbitals often changes a share by 10 to 60% of itself, and typically moves a centre by 0.1 eV, or by 0.3 for an early metal's d and 0.7 for a metal's p."}, "notes": ["Our DFT code projects the states on free atoms' orbitals, made orthogonal by Löwdin's method, and our own script averages over energy, so counts and shares are approximate.", "A shell's centre is the mean energy of the middle 80% of its filled states, over all its element's atoms, and its marks are the means around their 10% and 90% points. Its count includes its share of the bonds, so a formally empty shell has one too.", "Energies are from the valence-band top, and states are counted down to −17 eV. A shell may have gaps between its marks, so its centre is a mean and needn't be a level. Weight in a distant band can pull a mark far out, and the centre too.", "The shares of the highest filled and the lowest empty state are means over any states that are degenerate with them. Those within 0.3 eV can differ, since a flatter band nearby can outweigh that state.", "The rest of the states lies in shells that aren't named, such as most elements' outer s, or in no orbital, as between the atoms. Most metals' empty p shells aren't projected on, so their neighbours' counts and shares take in part of that weight.", "The empty d shell of Cs isn't projected on, so the other atoms' shares take in part of that weight.", "These states are calculated without spin–orbit coupling, which would split Cs 5p, I 5p and Pb 6p, and could mix or swap the make-up of the band edges.", "The remaining notes are on the crystal's structure and ground state.", "A real form can lie above another if it is made at high pressure or temperature. DFT can also misrank two forms, as r²SCAN puts rutile above anatase, and hcp Co above bcc.", "Without spin–orbit coupling, the gap in r²SCAN+rVV10 of a halide of Tl or Pb is typically about 10% too narrow.", "With spin–orbit coupling a gap in r²SCAN+rVV10 is usually too narrow, so it needn't be nearer the real one than the gap without."], "caution": "The crystal's structure or ground state is in some doubt; see the notes after the results.", "values": {"filled_shells": {"Cs 5p": {"electrons_per_atom": 6.0, "centre_eV": -7.74, "lower_mark_eV": -7.8, "upper_mark_eV": -7.7}, "Pb 6s": {"electrons_per_atom": 2.0, "centre_eV": -7.25, "lower_mark_eV": -9.4, "upper_mark_eV": -1.9}, "Pb 6p": {"electrons_per_atom": 1.6, "centre_eV": null, "lower_mark_eV": null, "upper_mark_eV": -1.7}, "I 5p": {"electrons_per_atom": 5.4, "centre_eV": -1.6, "lower_mark_eV": -2.9, "upper_mark_eV": -0.9}}, "shares_within_0.3_eV_of_the_valence_band_top_percent": {"I 5p": 74, "Pb 6s": 22, "Pb 6p": 3, "the rest": 1}, "shares_within_0.3_eV_of_the_conduction_band_bottom_percent": {"Pb 6p": 79, "I 5p": 8, "the rest": 13}, "shares_of_the_highest_filled_state_percent": {"I 5p": 75, "Pb 6s": 25, "the rest": 1}, "shares_of_the_lowest_empty_state_percent": {"Pb 6p": 83, "I 5p": 6, "the rest": 11}}, "structure": {"cell": {"a": 9.057, "b": 12.462, "c": 8.275}, "sites": [["Cs", "4c", 0.09, 0.25, 0.4608], ["Pb", "4a", 0, 0, 0], ["I", "4c", 0.4975, 0.25, 0.5826], ["I", "8d", 0.1898, 0.5392, 0.6788]], "relaxed_in": "r²SCAN+rVV10", "starting_structure": "a measured one from the Crystallography Open Database"}, "ground_state": {"method": "r²SCAN+rVV10", "program": "our DFT code", "energy_above_hull_meV_per_atom": 26, "magnetic_order": "none"}, "notes_on_the_results": {"notes": ["Part of Pb 6p lies far down, among the s bands, which pull its lower mark down to −11.8 eV, and can pull its centre too, which comes out at −3.68 eV, so neither is given as a value.", "The highest energy at which Cs 5p holds most of the states is −7.60 eV, with no empty range between that and the next filled states.", "The remaining notes are on the crystal's structure and ground state.", "The crystal lies 26 meV per atom above another structure of this formula, a measured one (COD 4127358) in space group Pnma too but with its atoms arranged differently.", "The ground state's band edges weren't searched for again with spin–orbit coupling, so its gap with that may be too wide."]}, "run_times": {"this_property": ["Our DFT code, r²SCAN+rVV10 single point with density of states (20 atoms, 3×3×3 k-mesh, 210-point k-mesh for the density of states): 71 s on 16 vCPUs (AMD EPYC)."]}}